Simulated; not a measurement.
{"formula": "MgAg2Ga4", "space_group": "Imm2", "property": "orbital make-up of the electronic states", "method": {"name": "r²SCAN, with Löwdin's projections of the states", "program": "our DFT code", "known_error": "In our tests on 61 crystals, our DFT code and VASP agreed within 0.05 eV on a centre and 1 point on a share nine times in ten, but another choice of orbitals often changes a share by 10 to 60% of itself, and typically moves a centre by 0.1 eV, or by 0.3 for an early metal's d and 0.7 for a metal's p."}, "notes": ["Our DFT code projects the states on free atoms' orbitals, made orthogonal by Löwdin's method, and our own script averages over energy, so counts and shares are approximate.", "A shell's centre is the mean energy of the middle 80% of its filled states, over all its element's atoms, and its marks are the means around their 10% and 90% points. Its count includes its share of the bonds, so a formally empty shell has one too.", "Energies are from the Fermi level, and states are counted down to −12 eV, or −17 for Ga 4s and Ga 4p. A shell may have gaps between its marks, so its centre is a mean and needn't be a level. Weight in a distant band can pull a mark far out, and the centre too.", "Densities of states are of both spins, and are converged to about 5%, except beside narrow peaks and in dips. Those at the Fermi level are averaged over about 0.1 eV, so beside a steep edge they take in its tail.", "The rest of the states lies in shells that aren't named, such as most elements' outer s, or in no orbital, as between the atoms. Most metals' empty p shells aren't projected on, so their neighbours' counts and shares take in part of that weight."], "caution": "The crystal's structure or ground state is in some doubt; see the notes after the results.", "structure": {"cell": {"a": 5.434, "b": 8.695, "c": 5.527}, "sites": [["Mg", "2a", 0, 0, 0], ["Ag", "2b", 0, 0.5, 0.149], ["Ag", "2b", 0, 0.5, 0.6438], ["Ga", "8e", 0.2356, 0.2243, 0.3834]], "relaxed_in": "r²SCAN", "starting_structure": "a calculated one from the Alexandria database"}, "values": {"filled_shells": {"Ag 4d": {"electrons_per_atom": 9.8, "centre_eV": -5.4, "lower_mark_eV": -6.6, "upper_mark_eV": -4.1}, "Ga 4s": {"electrons_per_atom": 1.3, "centre_eV": -6.06, "lower_mark_eV": -9.6, "upper_mark_eV": -1.4}, "Ga 4p": {"electrons_per_atom": 2.3, "centre_eV": -3.53, "lower_mark_eV": -8.0, "upper_mark_eV": -0.6}}, "states_at_the_fermi_level_per_eV_per_atom": 0.36, "mean_states_per_eV_per_atom_in_ranges_from_the_fermi_level": {"−1.5 to 0 eV": 0.35, "−0.3 to 0 eV": 0.35, "0 to 0.3 eV": 0.36, "0 to 1.5 eV": 0.33}, "shares_at_the_fermi_level_percent": {"Ga 4p": 67, "Ga 4s": 15, "Ag 4d": 5, "the rest": 13}, "states_at_the_fermi_level_per_eV_per_atom_of_its_element": {"Ag 4d": 0.063, "Ga 4s": 0.091, "Ga 4p": 0.42}}, "ground_state": {"method": "r²SCAN", "program": "our DFT code", "energy_above_hull_meV_per_atom": 133, "magnetic_order": "none"}, "notes_on_the_results": {"notes": ["Within 1.5 eV of the Fermi level the density of states, per eV and atom and averaged over about 0.1 eV, is highest (0.37) at +0.05 eV. Within 1.5 eV of the Fermi level it is lowest (0.30) at +1.25 eV.", "The remaining notes are on the crystal's structure and ground state.", "The crystal's relaxation moved far from the starting structure."]}, "run_times": {"this_property": ["Our DFT code, r²SCAN single point with density of states (7 atoms, 8×8×8 k-mesh, 15×15×15 k-mesh for the density of states): 56 s on 16 vCPUs (Intel Xeon)."]}}